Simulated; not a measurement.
{"formula": "MgZnSn", "space_group": "P6_3mc", "property": "relaxed structure and formation energy", "method": {"name": "r²SCAN", "program": "dft", "known_error": "On alloys and other crystals with few anions or none in our tests, it missed measured formation enthalpies by 0.05 eV per atom and volumes by 1.5% on average. Its competing phases and elements may have used any of our builds. Put on one zero, their energies agreed within 0.13 meV per atom in nine of ten, but about one magnetic run in fifty ended in another state."}, "notes": ["A learned potential took the relaxation's first steps, and DFT finished it. No distortion of lower symmetry was looked for, except any that an order of spins or orbitals brings, so the crystal may be unstable against one.", "The values with spin–orbit coupling rest on a further run, with no atom moved. All the others leave it out.", "The hull is built from a list of measured and predicted phases of these elements, in the same method. Most of those were relaxed by a learned potential and then loosely by DFT, which in a few left the potential's cell as it was.", "The states at the Fermi level are averaged over about 0.1 eV.", "The formation energy is relative to hcp Mg, hcp Zn and grey Sn.", "r²SCAN puts grey tin, the reference for Sn, about 0.1 eV per atom too far below white tin, the metal (against the real difference in Mehl et al., arXiv:2010.07168). So a metal's formation energy can be about 0.1 eV too high for each Sn atom, as our fit to measured intermetallics also finds, with a wide scatter. That changes its energy above the hull only where elemental Sn is a competing phase."], "caution": "Some of these results are doubtful; see the notes after them.", "values": {"formation_energy_eV_per_atom": -0.084, "energy_above_hull_meV_per_atom": 64, "cohesive_energy_eV_per_atom": 2.23, "band_gap_eV": 0.0, "states_at_fermi_level_per_eV_per_atom": 0.24, "unenhanced_sommerfeld_coefficient_mJ_per_K2_per_mol_of_atoms": 0.56, "density_g_per_cm3": 5.46, "volume_Å3_per_atom": 21.13, "magnetic_order": "none", "formation_energy_with_spin_orbit_eV_per_atom": -0.084, "band_gap_with_spin_orbit_eV": 0.0, "states_at_fermi_level_with_spin_orbit_per_eV_per_atom": 0.24, "dimensions_of_bonding": 3, "is_polar": true, "nearest_neighbours_Å": {"Zn–Sn": 2.72, "Mg–Zn": 2.81}, "neighbours": {"Mg": "3 Zn at 2.81 Å and 6 Sn (3 at 3.08 and 3 at 3.26 Å)", "Zn": "4 Sn (3 at 2.72 and 1 at 2.80 Å) and 3 Mg at 2.81 Å", "Sn": "4 Zn (3 at 2.72 and 1 at 2.80 Å) and 6 Mg (3 at 3.08 and 3 at 3.26 Å)"}, "shortest_distances_of_other_pairs_Å": {"Mg–Mg": 3.67}, "lowest_mixture_of_other_formulas": [{"formula": "MgZn2", "space_group": "P6_3/mmc", "share_of_atoms": 0.5, "formation_energy_eV_per_atom": -0.165, "structure_is_from": "the Materials Project"}, {"formula": "Mg2Sn", "space_group": "Fm-3m", "share_of_atoms": 0.25, "formation_energy_eV_per_atom": -0.26, "structure_is_from": "the Materials Project"}, {"formula": "Sn", "share_of_atoms": 0.25}], "energy_above_that_mixture_meV_per_atom": 64}, "structure": {"cell": {"a": 4.465, "c": 7.341}, "sites": [["Mg", "2a", 0, 0, 0], ["Zn", "2b", "1/3", "2/3", 0.1531], ["Sn", "2b", "1/3", "2/3", 0.7715]], "relaxed_in": "r²SCAN", "before_relaxation": {"source": "a guess, made by putting other elements into another crystal's structure, and relaxing or resizing it with learned potentials", "space_group": "P6_3mc", "cell": {"a": 4.463, "c": 7.29}, "sites": [["Mg", "2a", 0, 0, 0], ["Zn", "2b", "1/3", "2/3", 0.1432], ["Sn", "2b", "1/3", "2/3", 0.7638]]}}, "notes_on_the_results": {"notes": ["Another structure of this formula, one from Alexandria in space group F-43m, lies 41 meV per atom below the crystal. That structure has a formation energy of −0.124 eV per atom and 21.6 Å³ per atom, and is listed with 3 atoms in its primitive cell. On its own mesh of k-points, that structure's gap is zero in r²SCAN.", "The relaxed crystal is itself among the listed phases, one built by analogy with a form of CaZnSn.", "No lower state came from starting with parallel spins.", "Its electrons could fill whole bands, but these overlap the next by at least 1.54 eV."]}, "run_times": {"relaxation_and_ground_state": ["The learned potential PET-MAD, first guess at the structure, which DFT may not use (6 atoms): 11 s on 4 vCPUs (AMD EPYC).", "r²SCAN single point, 5 runs (6 atoms): from 7 s (320 k-points, light settings) to 14 s (847 k-points) on 4 vCPUs (Intel Xeon), summing to 53 s.", "r²SCAN relaxation (6 atoms, 405 k-points, 5 steps): 18 s on 4 vCPUs (Intel Xeon).", "r²SCAN single point with band energies (6 atoms, 486 k-points, bands at 155 k-points): 23 s on 4 vCPUs (Intel Xeon).", "r²SCAN single point with density of states (6 atoms, 196 k-points, 1,568-point k-mesh for the density of states): 14 s on 4 vCPUs (Intel Xeon).", "r²SCAN+SOC single point with density of states (6 atoms, 196 k-points, 1,568-point k-mesh for the density of states): 14 s on 16 vCPUs (AMD EPYC).", "Together these used 12 vCPU-minutes."]}}